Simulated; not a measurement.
{"material": "amorphous Si₁₅Ge₆Se₅₄Te₂₅", "family": "infrared chalcogenide glasses", "design": {"base": "Se", "second": "Ge", "second_percent": 6, "third": "Si", "third_percent": 15, "fourth": "Te", "fourth_percent": 25}, "nominal_atomic_percent": {"Ge": 6.0, "Se": 54.0, "Si": 15.0, "Te": 25.0}, "method": "One cell of this glass, which learned potentials quenched from the melt and DFT then relaxed. One cell's values scatter about the glass's. The melts were cooled under a load, which was chosen to bring six trial glasses near their measured densities. So fast a quench leaves more disorder than a real glass has, and the composition may really crystallise or unmix. VASP then calculated the cells in r²SCAN+rVV10 at one k-point, without spin. A cell counts as relaxed if no force is over 0.15 eV/Å. A learned potential proposes how the ions follow a strain or a field, and directions in which it slides are pinned. That can leave one cell's modulus a fifth too high. The moduli are Voigt's averages, an upper bound. Neighbours are counted within 0.4 Å of the sum of their covalent radii but not across four-membered rings, and their means are over the atoms. The mean bond length averages each kind of bond's median. The formation energy is from the elements' crystals and molecules, whose runs had their own cutoff and k-meshes, with no correction. The electrons' responses are plain r²SCAN's. The spectrum is of independent electrons on a finer mesh, with the empty bands raised by HSE06's shift. Tauc's line is fitted where α is 100,000 to 400,000 per cm. The index is at 1550 nm, from that spectrum alone. The index leaves out the defects' absorption, below the Tauc gap or under 0.25 eV in r²SCAN. A nearly gapless cell's index can be a fifth from the others'.", "check_against_measurements": {"summary": "Against measurements on chalcogenide films and glasses, this method's mean error, and its root-mean-square error in a change, were: density 3% low and 4% (32 cases, and 1 with no value); Young's modulus 14% low and 20% (32 cases); index 7% high and 11% (18 cases); dielectric constant κ 4% high and 24% (8 cases, and 2 with no value); Tauc gap 22% low and 29% (27 cases). Over amorphous materials of all sorts, they were 1% high and 2% for 50 bond lengths, and 1% high and 13% for 53 coordination numbers. Between like materials the Tauc gap did no better than predicting no change. There were too few cases to judge dielectric constant κ. No formation energy or thermal conductivity was compared.", "properties": {"density": {"bar": "met", "least_change_taken_as_resolved": "10%"}, "Young's modulus": {"bar": "missed, with an error in a change of 20%, against a bar of 13% and 44% for predicting no change", "least_change_taken_as_resolved": "22%"}, "refractive index": {"bar": "missed, with an error in a change of 11%, against a bar of 3.5% and 22% for predicting no change", "least_change_taken_as_resolved": "13%"}, "mean bond length": {"bar": "missed, with an error in a change of 2.7% among films, against a bar of 2% and 22% for predicting no change", "least_change_taken_as_resolved": "4%"}, "mean coordination number": {"bar": "missed, with an error in a change of 13% (15% among films), against a bar of 10% and 69% for predicting no change", "least_change_taken_as_resolved": "17%"}}, "failed": {"Tauc gap, between like materials": "an error in a change of 29%, against a bar of 9% and 24% for predicting no change"}}, "atoms_in_the_cell": {"Ge": 6, "Se": 54, "Si": 15, "Te": 25}, "density_g_per_cm3": 4.17, "youngs_modulus_gpa": 12.646, "mean_coordination": 2.42, "mean_bond_length_angstrom": 2.417, "formation_energy_ev_per_atom": -0.184, "static_dielectric_constant": 9.086, "refractive_index": 2.589, "tauc_gap_ev": 1.334, "bulk_modulus_gpa": 10.331, "shear_modulus_gpa": 4.879, "electronic_dielectric_constant": 6.554, "hse06_gap_between_levels_at_gamma_ev": 1.625, "failures": [], "structure_from_the_learned_potential": {"cubic_cell_side_angstrom": 14.794, "positions_angstrom": {"Ge": [[1.915, 10.948, 5.324], [5.619, 12.421, 9.467], [4.632, 12.733, 13.173], [12.835, 0.452, 2.363], [1.174, 7.418, 5.903], [0.484, 5.221, 1.213]], "Se": [[13.085, 5.541, 12.086], [2.273, 12.807, 12.771], [5.509, 2.177, 7.842], [3.673, 3.083, 11.271], [2.765, 1.63, 4.911], [6.092, 0.799, 3.312], [0.813, 3.997, 3.214], [8.828, 1.589, 8.926], [14.277, 0.343, 0.49], [8.694, 5.268, 8.149], [9.873, 10.504, 12.435], [11.661, 5.09, 5.459], [5.189, 10.629, 7.934], [2.384, 10.431, 0.522], [12.421, 2.705, 3.004], [0.33, 10.885, 3.557], [0.451, 12.924, 9.502], [10.423, 7.165, 13.751], [14.397, 2.869, 6.277], [10.963, 1.687, 6.24], [7.445, 7.115, 11.71], [2.492, 13.736, 2.388], [2.831, 10.352, 10.087], [14.074, 7.64, 4.487], [11.847, 4.035, 8.976], [10.077, 13.663, 11.103], [4.64, 4.146, 2.707], [3.183, 6.309, 5.231], [13.785, 14.486, 4.385], [11.702, 7.654, 7.773], [13.027, 5.985, 1.182], [10.733, 14.177, 2.073], [13.32, 12.283, 12.61], [3.888, 14.022, 9.533], [7.5, 13.284, 8.333], [0.991, 3.722, 14.227], [12.286, 10.776, 9.608], [1.613, 9.421, 7.089], [5.125, 0.19, 13.591], [9.057, 7.757, 4.764], [11.055, 10.254, 1.199], [0.833, 9.598, 11.163], [2.226, 6.822, 1.594], [13.429, 9.0, 13.629], [0.168, 6.049, 7.556], [5.419, 13.948, 4.921], [3.856, 10.595, 4.005], [2.082, 13.135, 6.243], [9.585, 3.843, 11.749], [5.919, 3.546, 5.976], [8.805, 9.668, 7.978], [6.051, 11.561, 11.638], [3.872, 7.294, 10.632], [7.721, 11.334, 5.08]], "Si": [[3.192, 14.193, 4.527], [2.699, 5.284, 3.237], [11.415, 11.849, 11.432], [4.797, 2.448, 4.274], [12.678, 6.838, 13.895], [11.175, 9.33, 13.922], [14.19, 11.324, 10.72], [2.455, 12.573, 10.528], [9.675, 3.652, 9.486], [12.912, 1.712, 5.002], [7.299, 11.25, 7.319], [13.14, 6.634, 6.293], [10.871, 5.552, 7.55], [9.309, 9.805, 5.746], [2.294, 11.435, 2.52]], "Te": [[0.841, 5.407, 12.346], [10.804, 14.06, 14.271], [5.743, 5.573, 10.524], [11.568, 10.618, 5.085], [7.78, 6.756, 1.159], [14.754, 0.89, 7.87], [9.76, 14.385, 5.39], [5.673, 8.016, 2.552], [3.646, 7.31, 13.16], [11.271, 12.679, 6.945], [12.465, 1.444, 13.854], [8.501, 10.168, 1.359], [14.601, 2.457, 10.192], [8.069, 2.558, 1.106], [11.119, 0.359, 9.204], [8.73, 4.788, 2.768], [3.582, 3.627, 8.821], [6.562, 7.391, 5.087], [6.301, 3.702, 14.101], [1.759, 1.3, 11.627], [6.168, 8.494, 13.523], [7.606, 12.877, 1.301], [7.374, 2.505, 11.87], [4.92, 11.284, 0.57], [7.729, 14.567, 13.832]]}}, "structure_relaxed_by_dft": {"cubic_cell_side_angstrom": 14.902, "positions_angstrom": {"Ge": [[1.939, 11.04, 5.359], [5.613, 12.483, 9.483], [4.634, 12.7, 13.192], [13.05, 0.435, 2.427], [1.112, 7.519, 5.833], [0.49, 5.243, 1.175]], "Se": [[13.248, 5.725, 12.127], [2.263, 12.835, 12.828], [5.379, 2.111, 7.906], [3.623, 3.124, 11.363], [2.705, 1.589, 4.894], [6.126, 0.845, 3.47], [0.781, 4.106, 3.251], [8.912, 1.61, 8.953], [14.441, 0.432, 0.492], [8.781, 5.298, 8.28], [9.971, 10.731, 12.621], [11.704, 5.131, 5.493], [5.214, 10.731, 7.9], [2.447, 10.48, 0.552], [12.532, 2.667, 3.111], [0.372, 10.974, 3.557], [0.432, 13.062, 9.544], [10.52, 7.328, 13.91], [14.526, 2.889, 6.388], [11.101, 1.666, 6.343], [7.619, 7.14, 11.626], [2.599, 13.807, 2.414], [2.751, 10.44, 10.072], [14.082, 7.76, 4.466], [11.953, 4.053, 9.02], [10.226, 13.941, 11.306], [4.626, 4.152, 2.764], [3.158, 6.478, 5.176], [13.932, 14.57, 4.504], [11.758, 7.697, 7.801], [13.151, 6.05, 1.112], [10.968, 14.234, 2.129], [13.461, 12.42, 12.695], [3.894, 14.1, 9.57], [7.606, 13.281, 8.493], [0.928, 3.754, 14.263], [12.3, 11.007, 9.693], [1.571, 9.488, 7.084], [5.244, 14.896, 13.726], [9.097, 7.817, 4.703], [11.149, 10.395, 1.264], [0.779, 9.713, 11.176], [2.3, 6.788, 1.491], [13.524, 9.148, 13.755], [0.135, 6.124, 7.478], [5.421, 14.06, 5.074], [3.898, 10.679, 4.06], [2.063, 13.226, 6.294], [9.786, 3.745, 11.851], [5.757, 3.577, 6.113], [8.838, 9.674, 7.954], [5.968, 11.501, 11.617], [4.093, 7.431, 10.489], [7.756, 11.422, 5.116]], "Si": [[3.221, 14.267, 4.59], [2.699, 5.345, 3.231], [11.495, 12.067, 11.568], [4.739, 2.476, 4.351], [12.776, 6.977, 13.961], [11.269, 9.496, 14.077], [14.26, 11.476, 10.766], [2.433, 12.659, 10.569], [9.796, 3.655, 9.587], [13.06, 1.687, 5.111], [7.359, 11.303, 7.36], [13.171, 6.708, 6.27], [10.943, 5.574, 7.618], [9.335, 9.854, 5.72], [2.367, 11.521, 2.564]], "Te": [[0.861, 5.605, 12.536], [10.991, 14.139, 14.46], [5.88, 5.582, 10.601], [11.617, 10.728, 5.13], [7.631, 6.659, 1.062], [14.869, 0.939, 8.007], [9.756, 14.58, 5.447], [5.684, 8.116, 2.526], [3.826, 7.629, 13.001], [11.197, 12.757, 6.961], [12.521, 1.506, 14.098], [8.58, 10.33, 1.476], [14.542, 2.305, 10.422], [7.915, 2.513, 1.424], [11.16, 0.392, 9.203], [9.004, 4.84, 2.573], [3.561, 3.667, 8.931], [6.6, 7.436, 5.023], [6.495, 3.596, 14.216], [1.775, 1.283, 11.694], [6.405, 8.519, 13.49], [7.797, 12.972, 1.687], [7.612, 2.338, 12.077], [4.921, 11.153, 0.425], [7.789, 14.346, 14.142]]}}, "run_times": ["melt and quench on a learned NEP in LAMMPS, and an anneal on PET-MAD-S 1.6, 6 runs (100 atoms): 1,095 to 1,181 s each on 4 vCPUs (AMD EPYC).", "r²SCAN+rVV10 relaxation in VASP, 6 runs (100 atoms): 438 to 1,937 s each on 16 vCPUs (AMD EPYC, Intel Xeon).", "r²SCAN response to a field in VASP, 3 runs (100 atoms): 1,223 to 3,014 s each on 16 vCPUs (AMD EPYC, Intel Xeon).", "r²SCAN+rVV10 force constants in VASP, 3 runs (100 atoms): 617 to 791 s each on 16 vCPUs (AMD EPYC, Intel Xeon).", "r²SCAN+rVV10 elastic constants in VASP, 6 runs (100 atoms): 913 to 1,259 s each on 16 vCPUs (AMD EPYC, Intel Xeon).", "HSE06 levels in VASP, 4 runs (100 atoms): 182 to 237 s each on 16 vCPUs (AMD EPYC, Intel Xeon).", "r²SCAN optical spectrum in VASP, 4 runs (100 atoms): 420 to 2,077 s each on 16 vCPUs (AMD EPYC, Intel Xeon).", "r²SCAN response to a field in VASP, with no result: 4,688 s on 16 vCPUs (AMD EPYC)."]}